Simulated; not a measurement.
{"formula": "Sc4Zn2In5", "space_group": "P2/m", "property": "magnetic moments under pressure", "method": {"name": "r²SCAN, from cells of slightly less and more volume with the shape and atoms relaxed, at 0 K", "program": "dft", "known_error": "In our tests of r²SCAN on three strongly magnetic metals, the net moment's fall with pressure was within 12% of the measured one in two of them, but three times too small in YFe₂, and in 29 crystals whose d ln m/d ln V was 1 or more, another meta-GGA found no magnetic order in half, and typically differed by a factor of two in the rest."}, "caution": "The crystal's structure or ground state is in some doubt; see the notes after the results.", "structure": {"cell": {"a": 7.524, "b": 3.382, "c": 9.246, "beta": 93.97}, "sites": [["Sc", "2m", 0.2651, 0, 0.5729], ["Sc", "2m", 0.3089, 0, 0.1385], ["Zn", "2n", 0.4276, 0.5, 0.373], ["In", "1b", 0, 0.5, 0], ["In", "2n", 0.0509, 0.5, 0.3306], ["In", "2n", 0.3465, 0.5, 0.8553]], "relaxed_in": "r²SCAN", "starting_structure": "a calculated one from the Alexandria database"}, "values": {"log_moment_slope_with_log_volume": -6.84, "hydrostatic_bulk_modulus_GPa": 70.1}, "ground_state": {"method": "r²SCAN", "program": "dft", "energy_above_hull_meV_per_atom": 37, "magnetic_order": "ferromagnetic", "kind_of_order_is_decided_in_this_method": false}, "notes_on_the_results": {"notes": ["With 2% less and more volume (steps of 0.02 in ln V), and the shape and atoms relaxed, in the same magnetic order, the pressure changes by +1.47 and −1.34 GPa, which is a bulk modulus of 70.1 GPa. Each 1% of volume changes a by 0.35%, b by 0.48% and c by 0.16%, and the angles too.", "The integral of the spin density's size, which is 0.06 μB per atom, changes by +13.01% when squeezed and by −14.35% when stretched, so d ln m/d ln V is −6.84. The net moment changes by +0.075 and −0.080 μB per formula unit.", "The remaining notes are on the crystal's structure and ground state.", "The magnetic order is undecided, since the lowest states are too close to rank with confidence. DFT often gives a metal weak moments that the real one lacks, so this one's may not be real."]}, "run_times": {"this_property": ["r²SCAN relaxation in a fixed cell, 7 runs (11 atoms, 360 k-points, spin-polarised): from 36 s (2 steps) to 3.0 min (4 steps) on 16 vCPUs, summing to 13 min."]}}